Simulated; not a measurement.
{"formula": "Zr3Al", "space_group": "Pm-3m", "property": "the elastic constants, and the bulk, shear and Young's moduli", "method": {"name": "small strains, starting from the crystal as relaxed in OFR2", "program": "VASP 6.6.1", "run_in": "OFR2", "as_run": ["VASP strained the relaxed crystal, in OFR2."], "in_general": "The cell is strained slightly along each independent direction, its atoms are relaxed, and the elastic constants are read from the stresses, in the ground state's own method and magnetic order. The moduli are Hill's means for a dense polycrystal at 0 K. They say how a perfect crystal gives at first, and nothing of when it yields or breaks. Our DFT code, VASP or ABINIT gives the forces and stresses, and our own scripts fit the constants to them. Outside our DFT code they also relax the atoms, and they correct VASP's stress for its cutoff."}, "notes": ["VASP strained the relaxed crystal, in OFR2."], "structure": {"cell": {"a": 4.361}, "sites": [["Zr", "3c", 0, 0.5, 0.5], ["Al", "1a", 0, 0, 0]], "relaxed_in": "OFR2", "starting_structure": "a calculated one from the Materials Project"}, "values": {"bulk_modulus_in_GPa": 104, "shear_modulus_in_GPa": 61, "Young's_modulus_in_GPa": 152}, "notes_on_the_results": {"notes": ["Elastic constants in GPa (atoms relaxed under strains of about 2%): C₁₁ = 156, C₁₂ = 77.5, C₄₄ = 81.2.", "A polycrystal, by Hill's mean: bulk modulus 104 GPa, shear modulus 60.6 GPa, Young's modulus 152 GPa, Poisson's ratio 0.26."]}, "run_times": {"this_calculation": ["The learned potential PET-OMat, finite-difference Hessian to precondition DFT's relaxation, 2 runs (4 atoms): 1 s each on 4 vCPUs (AMD EPYC).", "VASP, OFR2 relaxation in a fixed cell for the elastic constants, 2 runs (4 atoms, 17×17×17 k-mesh, 1 step): 23 to 36 min each on 32 vCPUs (AMD EPYC).", "Together these used 31 vCPU-hours."]}}